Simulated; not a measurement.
{"formula": "SrRhGa3", "space_group": "P6_3/mmc", "property": "orbital make-up of the electronic states", "method": {"name": "r²SCAN, with Löwdin's projections of the states", "program": "our DFT code", "known_error": "In our tests on 61 crystals, our DFT code and VASP agreed within 0.05 eV on a centre and 1 point on a share nine times in ten, but another choice of orbitals often changes a share by 10 to 60% of itself, and typically moves a centre by 0.1 eV, or by 0.3 for an early metal's d and 0.7 for a metal's p."}, "notes": ["Our DFT code projects the states on free atoms' orbitals, made orthogonal by Löwdin's method, and our own script averages over energy, so counts and shares are approximate.", "A shell's centre is the mean energy of the middle 80% of its filled states, over all its element's atoms, and its marks are the means around their 10% and 90% points. Its count includes its share of the bonds, so a formally empty shell has one too.", "Energies are from the Fermi level, and states are counted down to −12 eV, or −17 for Ga 4s and Ga 4p. A shell may have gaps between its marks, so its centre is a mean and needn't be a level. Weight in a distant band can pull a mark far out, and the centre too.", "Densities of states are of both spins, and are converged to about 5%, except beside narrow peaks and in dips. Those at the Fermi level are averaged over about 0.1 eV, so beside a steep edge they take in its tail.", "The rest of the states lies in shells that aren't named, such as most elements' outer s, or in no orbital, as between the atoms. Most metals' empty p shells aren't projected on, so their neighbours' counts and shares take in part of that weight.", "The empty d shell of Sr is projected on for the shares, and not for the counts.", "The d shell of Sr is wide enough to take in part of the neighbours' states, so its weight at the Fermi level can be too high."], "structure": {"cell": {"a": 6.361, "c": 5.694}, "sites": [["Sr", "2c", "1/3", "2/3", 0.25], ["Rh", "2a", 0, 0, 0], ["Ga", "6h", 0.8123, 0.6246, 0.25]], "relaxed_in": "r²SCAN", "starting_structure": "a calculated one from the Alexandria database"}, "values": {"filled_shells": {"Rh 4d": {"electrons_per_atom": 8.4, "centre_eV": -2.73, "lower_mark_eV": -4.8, "upper_mark_eV": -1.1}, "Ga 4s": {"electrons_per_atom": 1.3, "centre_eV": -6.29, "lower_mark_eV": -8.4, "upper_mark_eV": -2.6}, "Ga 4p": {"electrons_per_atom": 2.2, "centre_eV": -2.71, "lower_mark_eV": -6.8, "upper_mark_eV": -0.4}}, "states_at_the_fermi_level_per_eV_per_atom": 0.58, "mean_states_per_eV_per_atom_in_ranges_from_the_fermi_level": {"−1.5 to 0 eV": 0.58, "−0.3 to 0 eV": 0.57, "0 to 0.3 eV": 0.53, "0 to 1.5 eV": 0.39}, "shares_at_the_fermi_level_percent": {"Ga 4p": 57, "Rh 4d": 18, "Sr 4d": 14, "Ga 4s": 6, "the rest": 4}, "states_at_the_fermi_level_per_eV_per_atom_of_its_element": {"Sr 4d": 0.41, "Rh 4d": 0.53, "Ga 4s": 0.059, "Ga 4p": 0.55}}, "ground_state": {"method": "r²SCAN", "program": "our DFT code", "energy_above_hull_meV_per_atom": 120, "magnetic_order": "none"}, "notes_on_the_results": {"notes": ["Within 1.5 eV of the Fermi level the density of states, per eV and atom and averaged over about 0.1 eV, is highest (1.07) at −1.40 eV. It stays above half of that from −1.68 to −1.02 eV, which reaches beyond those 1.5 eV. Within 1.5 eV of the Fermi level it is lowest (0.17) at the upper end of that range."]}, "run_times": {"this_property": ["Our DFT code, r²SCAN single point with density of states, 2 runs (10 atoms, 294 k-points, 12×12×12 k-mesh for the density of states): 11 to 21 s each on 16 vCPUs.", "Of these, the runs added for the analysis of the shells (methods run: r²SCAN) used 5.6 vCPU-minutes.", "Of these, the runs added for the analysis of the Fermi level (methods run: r²SCAN) used 2.9 vCPU-minutes.", "A calculation may also rest on runs that weren't added for it."]}}